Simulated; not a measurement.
{"formula": "N2O5", "space_group": "P6_3/mmc", "property": "band gap under pressure", "method": {"name": "r²SCAN+rVV10, from cells of slightly less and more volume with the shape and atoms relaxed, at 0 K", "program": "dft", "known_error": "In our tests of r²SCAN on nine mostly stiff crystals without moments, the gap's dE/d ln V was on average 1.0 eV from the measured one and its dE/dP 7 meV per GPa, though a soft crystal's error per GPa can be many times that."}, "notes": ["Its molecules, chains or layers are only weakly bound to one another, so the modulus, and any slope per GPa, is rough."], "caution": "The crystal's structure or ground state is in some doubt; see the notes after the results.", "values": {"gap_slope_with_pressure_meV_per_GPa": 97.8, "gap_slope_with_log_volume_eV": -2.49, "least_direct_gap_slope_with_log_volume_eV": -2.76, "hydrostatic_bulk_modulus_GPa": 25.4}, "structure": {"cell": {"a": 5.362, "c": 6.357}, "sites": [["N", "2b", 0, 0, 0.25], ["N", "2c", "1/3", "2/3", 0.25], ["O", "4f", "1/3", "2/3", 0.0743], ["O", "6h", 0.8649, 0.7298, 0.25]], "relaxed_in": "r²SCAN+rVV10", "starting_structure": "a measured one from the Crystallography Open Database"}, "ground_state": {"method": "r²SCAN+rVV10", "program": "dft", "energy_above_hull_meV_per_atom": 32, "band_gap_eV": 1.64, "magnetic_order": "none"}, "notes_on_the_results": {"notes": ["With 2% less and more volume (steps of 0.02 in ln V), and the shape and atoms relaxed, the pressure changes by +0.55 and −0.47 GPa, which is a bulk modulus of 25.4 GPa. Each 1% of volume changes a by 0.21% and c by 0.57%.", "The r²SCAN+rVV10 gap changes by +50 meV when squeezed and by −49 meV when stretched, so dE/d ln V is −2.49 eV and dE/dP is 97.8 meV per GPa.", "The least direct gap changes by +56 meV when squeezed and by −55 meV when stretched, so its dE/d ln V is −2.76 eV and its dE/dP is 108.4 meV per GPa.", "The remaining notes are on the crystal's structure and ground state.", "In our tests on crystals of molecules, so narrow a gap in r²SCAN+rVV10 was typically 25 to 40% narrower than HSE06's, which may itself be too narrow."]}, "run_times": {"this_property": ["r²SCAN+rVV10 relaxation in a fixed cell, 5 runs (14 atoms, 294 k-points): from 5 s (1 step) to 14 s (4 steps) on 16 vCPUs, summing to 41 s.", "r²SCAN+rVV10 single point with band energies, 3 runs (14 atoms, 100 k-points, bands at 35 k-points): 6 to 7 s each on 4 vCPUs (AMD EPYC), summing to 20 s.", "Together these used 12 vCPU-minutes."]}}